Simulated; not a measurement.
{"formula": "AuGaAl", "space_group": "F-43m", "property": "orbital make-up of the electronic states", "method": {"name": "r²SCAN, with Löwdin's projections of the states", "program": "our DFT code", "known_error": "In our tests on 61 crystals, our DFT code and VASP agreed within 0.05 eV on a centre and 1 point on a share nine times in ten, but another choice of orbitals often changes a share by 10 to 60% of itself, and typically moves a centre by 0.1 eV, or by 0.3 for an early metal's d and 0.7 for a metal's p."}, "notes": ["Our DFT code projects the states on free atoms' orbitals, made orthogonal by Löwdin's method, and our own script averages over energy, so counts and shares are approximate.", "A shell's centre is the mean energy of the middle 80% of its filled states, over all its element's atoms, and its marks are the means around their 10% and 90% points. Its count includes its share of the bonds, so a formally empty shell has one too.", "Energies are from the Fermi level, and states are counted down to −12 eV, or −17 for Ga 4s, Ga 4p and Al 3p. A shell may have gaps between its marks, so its centre is a mean and needn't be a level. Weight in a distant band can pull a mark far out, and the centre too.", "Densities of states are of both spins, and are converged to about 5%, except beside narrow peaks and in dips. Those at the Fermi level are averaged over about 0.1 eV, so beside a steep edge they take in its tail.", "The rest of the states lies in shells that aren't named, such as most elements' outer s, or in no orbital, as between the atoms. Most metals' empty p shells aren't projected on, so their neighbours' counts and shares take in part of that weight.", "These states are calculated without spin–orbit coupling, which would split Au 5d."], "values": {"filled_shells": {"Au 5d": {"electrons_per_atom": 9.5, "centre_eV": -6.13, "lower_mark_eV": -7.3, "upper_mark_eV": -4.8}, "Ga 4s": {"electrons_per_atom": 1.2, "centre_eV": -6.75, "lower_mark_eV": -9.9, "upper_mark_eV": -1.8}, "Ga 4p": {"electrons_per_atom": 2.3, "centre_eV": -3.78, "lower_mark_eV": -8.0, "upper_mark_eV": -0.6}, "Al 3p": {"electrons_per_atom": 2.0, "centre_eV": -4.14, "lower_mark_eV": -8.9, "upper_mark_eV": -0.7}}, "states_at_the_fermi_level_per_eV_per_atom": 0.28, "mean_states_per_eV_per_atom_in_ranges_from_the_fermi_level": {"−1.5 to 0 eV": 0.33, "−0.3 to 0 eV": 0.29, "0 to 0.3 eV": 0.27, "0 to 1.5 eV": 0.21}, "shares_at_the_fermi_level_percent": {"Ga 4p": 41, "Al 3p": 32, "Au 5d": 7, "Ga 4s": 6, "the rest": 15}, "states_at_the_fermi_level_per_eV_per_atom_of_its_element": {"Au 5d": 0.056, "Ga 4s": 0.05, "Ga 4p": 0.34, "Al 3p": 0.27}}, "structure": {"cell": {"a": 6.03}, "sites": [["Au", "4a", 0, 0, 0], ["Ga", "4c", 0.25, 0.25, 0.25], ["Al", "4d", 0.75, 0.75, 0.75]], "relaxed_in": "r²SCAN", "starting_structure": "a calculated one from the Alexandria database"}, "ground_state": {"method": "r²SCAN", "program": "our DFT code", "energy_above_hull_meV_per_atom": 3, "magnetic_order": "none"}, "notes_on_the_results": {"notes": ["Within 1.5 eV of the Fermi level the density of states, per eV and atom and averaged over about 0.1 eV, is highest (0.37) at the lower end of that range. Within 1.5 eV of the Fermi level it is lowest (0.17) at +0.80 eV."]}, "run_times": {"this_property": ["Our DFT code, r²SCAN single point with density of states (3 atoms, 10×10×10 k-mesh, 19×19×19 k-mesh for the density of states): 13 s on 4 vCPUs (AMD EPYC)."]}}